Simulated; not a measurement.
{"material": "amorphous Pr₀.₇Al₀.₃O₁.₅ on Ge₇Sn", "family": "amorphous insulators on silicon, germanium and other cubic channels", "design": {"channel": "Ge7Sn", "host": "Pr", "guest": "Al", "share": 0.3, "nitrogen": 0}, "what": "one cell of amorphous Pr₀.₇Al₀.₃O₁.₅", "formula": "Al12Pr28O60", "method": "Quenched from the melt with the learned potential PET-MAD, which also gave the vibrations, and relaxed with its cell in r²SCAN (our DFT code). The gap with vibrations is from one snapshot, so its difference from the gap at rest is noisy. A gap is at Γ. It passes over one filled level for every 20 anions, and up to as many empty ones that are spread over fewer than ten atoms. The optical permittivity is from r²SCAN in VASP.", "check_against_measurements": {"summary": "This method failed its check, against internal photoemission from one group on 12 channels and photoemission from seven groups on silicon. Between channels, a change in the insulator's conduction edge over the channel's valence edge was 0.68 eV off (root mean square), where 0.5 was allowed and predicting no change gives 0.70. A change of insulator was 0.69 eV off for electrons, against 0.64, and 0.87 for holes, against 0.92. Without silica, both were about twice as far off as predicting no change. Against internal photoemission, the conduction edges of insulators other than silica lay 0.5 eV too low on silicon, on average, and 0.5 eV too high on germanium. Barriers for holes were 0.7 eV too high on average, and Al₂O₃'s and HfO₂'s on silicon 0.9 to 2.3 eV too high. Nine of the alloy channels weren't compared, SiGe among them. The channel's gap, which the barrier for electrons subtracts, is unchecked, as are the density, the permittivity and the bonds.", "properties": {}}, "known_limit": "Where our DFT code holds a lanthanide's 4f shell in the core, it uses pslibrary's PAW files with an added f projector. That projector was set by agreement with VASP, so a repeat in VASP isn't wholly independent.", "caveats": ["The learned potential treated Pr as La. DFT has Pr with its 4f shell in the core, so the edges leave out any 4f levels.", "By our own rule, a cell is partly crystallised if its cations' strongest Bragg peak is over half a perfect crystal's. Glassy ones have 0.15 to 0.4 of it, and some lie between.", "The hybrid's gaps of these glasses can miss those of real films by about 2 eV either way. Silica's is 9.9 eV against a measured 8.9 (Afanas'ev and Stesmans, 2000)."], "quench_ps": 13.8, "partly_crystallised": false, "density_g_cm3": 5.726, "optical_permittivity_zz": 3.85, "gap_ev": {"r2scan": 3.894, "hse06": 4.843, "dielectric_dependent_pbe0": 5.666, "dielectric_dependent_pbe0_with_vibrations": 5.408}, "cations": {"Al": {"anions_around": 4.083, "median_bond_angstrom": 1.767}, "Pr": {"anions_around": 7.107, "median_bond_angstrom": 2.489}}, "largest_force_left_ev_angstrom": 0.018, "structure_from_learned_potential": {"lattice_angstrom": [[11.621, 0.0, 0.0], [0.0, 11.621, 0.0], [0.0, 0.0, 11.621]], "sites_fractional": [["O", 0.3327, 0.5321, 0.3914], ["Pr", 0.8555, 0.9893, 0.4654], ["O", 0.2075, 0.8023, 0.5555], ["O", 0.3043, 0.1176, 0.669], ["Pr", 0.5536, 0.4779, 0.4606], ["Pr", 0.8457, 0.6082, 0.4672], ["O", 0.6174, 0.3223, 0.8269], ["Pr", 0.4574, 0.537, 0.87], ["O", 0.1073, 0.0347, 0.485], ["O", 0.6578, 0.1175, 0.4323], ["Al", 0.7201, 0.1657, 0.1208], ["O", 0.0734, 0.6222, 0.4699], ["Pr", 0.5094, 0.2444, 0.9664], ["O", 0.765, 0.9405, 0.6308], ["O", 0.8338, 0.8875, 0.0125], ["Al", 0.1422, 0.619, 0.1072], ["Al", 0.2953, 0.8289, 0.1908], ["Pr", 0.2079, 0.0757, 0.2069], ["O", 0.4618, 0.2824, 0.4822], ["Pr", 0.5637, 0.972, 0.3093], ["O", 0.1583, 0.0072, 0.848], ["O", 0.7326, 0.4581, 0.3567], ["Pr", 0.9499, 0.3239, 0.9819], ["Al", 0.5415, 0.7678, 0.0869], ["O", 0.8112, 0.2847, 0.1139], ["O", 0.8551, 0.3542, 0.8143], ["O", 0.9429, 0.8117, 0.5146], ["O", 0.6291, 0.6589, 0.1453], ["O", 0.5123, 0.4437, 0.2731], ["Pr", 0.7468, 0.1772, 0.7503], ["Pr", 0.0634, 0.1017, 0.6888], ["O", 0.5875, 0.2215, 0.1668], ["Al", 0.9446, 0.5779, 0.1587], ["O", 0.3557, 0.3292, 0.8427], ["O", 0.4935, 0.4468, 0.0439], ["O", 0.0751, 0.5049, 0.1876], ["O", 0.9158, 0.8082, 0.7945], ["O", 0.9744, 0.1621, 0.3365], ["O", 0.426, 0.9088, 0.6994], ["Pr", 0.7993, 0.8177, 0.1974], ["Pr", 0.0127, 0.4077, 0.6808], ["Al", 0.0981, 0.1766, 0.4325], ["Al", 0.9392, 0.0759, 0.2115], ["O", 0.7256, 0.8653, 0.3748], ["O", 0.8816, 0.1687, 0.5911], ["O", 0.487, 0.8734, 0.4659], ["Pr", 0.4137, 0.263, 0.2783], ["O", 0.681, 0.9114, 0.8341], ["Pr", 0.8607, 0.6373, 0.8892], ["Pr", 0.3137, 0.9683, 0.5055], ["O", 0.4171, 0.0709, 0.8796], ["O", 0.0271, 0.1133, 0.0914], ["O", 0.9745, 0.9318, 0.2525], ["O", 0.2015, 0.4754, 0.6068], ["O", 0.3966, 0.0752, 0.3305], ["O", 0.861, 0.5072, 0.0571], ["O", 0.0813, 0.2608, 0.8224], ["Pr", 0.0859, 0.7944, 0.3712], ["Al", 0.4326, 0.0584, 0.7303], ["O", 0.3205, 0.2006, 0.1006], ["O", 0.6683, 0.595, 0.854], ["O", 0.2477, 0.9131, 0.0741], ["Al", 0.8188, 0.9202, 0.7707], ["O", 0.0105, 0.6883, 0.0694], ["O", 0.4644, 0.4935, 0.6527], ["Pr", 0.3168, 0.629, 0.5734], ["O", 0.2207, 0.6974, 0.2067], ["Al", 0.5787, 0.1988, 0.5317], ["Pr", 0.0299, 0.9117, 0.9657], ["O", 0.6751, 0.3146, 0.5689], ["Pr", 0.1346, 0.4503, 0.3996], ["O", 0.5501, 0.1235, 0.6602], ["O", 0.2389, 0.5707, 0.0048], ["O", 0.1433, 0.7677, 0.8725], ["Pr", 0.6037, 0.8263, 0.6108], ["O", 0.8996, 0.0427, 0.8112], ["O", 0.8923, 0.6546, 0.2743], ["Pr", 0.817, 0.2836, 0.4193], ["O", 0.881, 0.579, 0.6766], ["Pr", 0.6768, 0.4536, 0.1532], ["O", 0.201, 0.2396, 0.3384], ["O", 0.6563, 0.6322, 0.5512], ["O", 0.4396, 0.7891, 0.2009], ["O", 0.0555, 0.5491, 0.8323], ["O", 0.1143, 0.263, 0.556], ["Pr", 0.2402, 0.1789, 0.9146], ["Pr", 0.0458, 0.7272, 0.6629], ["Pr", 0.6948, 0.4704, 0.7114], ["Al", 0.7011, 0.9556, 0.9758], ["O", 0.7871, 0.0636, 0.2094], ["Al", 0.1821, 0.6198, 0.8721], ["O", 0.6939, 0.1087, 0.9812], ["O", 0.2456, 0.902, 0.3125], ["O", 0.9423, 0.4224, 0.4804], ["O", 0.4522, 0.7236, 0.9746], ["Pr", 0.33, 0.3226, 0.6444], ["Pr", 0.4007, 0.5736, 0.1848], ["O", 0.6153, 0.8992, 0.089], ["Pr", 0.3275, 0.8584, 0.8779], ["O", 0.3012, 0.6403, 0.7793]]}, "structure_after_r2scan": {"lattice_angstrom": [[11.791, -0.026, -0.104], [-0.026, 11.127, -0.094], [-0.104, -0.094, 11.561]], "sites_fractional": [["O", 0.3483, 0.5556, 0.3896], ["Pr", 0.8533, 0.9876, 0.459], ["O", 0.2106, 0.8075, 0.5622], ["O", 0.3059, 0.1266, 0.6768], ["Pr", 0.5476, 0.4857, 0.4583], ["Pr", 0.843, 0.621, 0.4581], ["O", 0.6199, 0.3043, 0.8172], ["Pr", 0.4738, 0.5432, 0.8708], ["O", 0.1142, 0.0306, 0.4891], ["O", 0.6755, 0.1014, 0.4444], ["Al", 0.7026, 0.1529, 0.1569], ["O", 0.0494, 0.6387, 0.4416], ["Pr", 0.5215, 0.2447, 0.9675], ["O", 0.7706, 0.9486, 0.6359], ["O", 0.8391, 0.8884, 0.0129], ["Al", 0.1426, 0.6244, 0.1153], ["Al", 0.289, 0.8517, 0.1904], ["Pr", 0.1746, 0.1003, 0.1893], ["O", 0.4504, 0.3021, 0.4862], ["Pr", 0.5688, 0.9506, 0.3197], ["O", 0.1593, 0.01, 0.8472], ["O", 0.7219, 0.4709, 0.3715], ["Pr", 0.9015, 0.254, 0.95], ["Al", 0.5359, 0.7844, 0.0856], ["O", 0.7763, 0.2837, 0.1917], ["O", 0.8448, 0.3452, 0.7803], ["O", 0.9512, 0.8264, 0.5271], ["O", 0.6055, 0.6699, 0.1615], ["O", 0.5102, 0.4293, 0.2669], ["Pr", 0.735, 0.166, 0.7006], ["Pr", 0.0634, 0.0924, 0.6887], ["O", 0.5576, 0.1565, 0.1788], ["Al", 0.949, 0.5445, 0.1395], ["O", 0.3643, 0.3442, 0.8411], ["O", 0.5103, 0.4443, 0.0427], ["O", 0.0833, 0.5037, 0.1946], ["O", 0.9225, 0.8077, 0.7973], ["O", 0.9817, 0.1551, 0.3327], ["O", 0.4209, 0.9028, 0.704], ["Pr", 0.7982, 0.8023, 0.1896], ["Pr", 0.0049, 0.3955, 0.6707], ["Al", 0.0996, 0.1774, 0.4371], ["Al", 0.9274, 0.0642, 0.2141], ["O", 0.7313, 0.8353, 0.3766], ["O", 0.8979, 0.172, 0.5769], ["O", 0.4754, 0.8425, 0.4725], ["Pr", 0.4106, 0.252, 0.2804], ["O", 0.6861, 0.93, 0.8354], ["Pr", 0.8793, 0.6127, 0.8782], ["Pr", 0.3237, 0.9816, 0.5124], ["O", 0.4199, 0.0761, 0.8842], ["O", 0.9983, 0.107, 0.0869], ["O", 0.9714, 0.9173, 0.252], ["O", 0.2004, 0.51, 0.5949], ["O", 0.4562, 0.094, 0.4058], ["O", 0.8763, 0.4596, 0.0333], ["O", 0.069, 0.256, 0.8261], ["Pr", 0.0993, 0.8246, 0.3855], ["Al", 0.4328, 0.0607, 0.7348], ["O", 0.3026, 0.2138, 0.0998], ["O", 0.6813, 0.5914, 0.859], ["O", 0.2281, 0.9228, 0.0705], ["Al", 0.8249, 0.9233, 0.7768], ["O", 0.0067, 0.6734, 0.0609], ["O", 0.4751, 0.5047, 0.6587], ["Pr", 0.3422, 0.6567, 0.5785], ["O", 0.2163, 0.7158, 0.2154], ["Al", 0.5558, 0.1818, 0.5064], ["Pr", 0.0323, 0.9036, 0.9643], ["O", 0.6628, 0.3072, 0.5534], ["Pr", 0.1381, 0.4654, 0.4016], ["O", 0.54, 0.1059, 0.6422], ["O", 0.2421, 0.5776, 0.0143], ["O", 0.1438, 0.7626, 0.868], ["Pr", 0.6065, 0.8322, 0.6219], ["O", 0.8963, 0.06, 0.818], ["O", 0.8516, 0.607, 0.233], ["Pr", 0.8113, 0.2873, 0.406], ["O", 0.8841, 0.5741, 0.6649], ["Pr", 0.6869, 0.4736, 0.1681], ["O", 0.2064, 0.2351, 0.3442], ["O", 0.6611, 0.6402, 0.5646], ["O", 0.4326, 0.8173, 0.1923], ["O", 0.0683, 0.543, 0.8143], ["O", 0.129, 0.2673, 0.5616], ["Pr", 0.2445, 0.1973, 0.9056], ["Pr", 0.0542, 0.7134, 0.6592], ["Pr", 0.6934, 0.4692, 0.7017], ["Al", 0.7131, 0.9658, 0.9804], ["O", 0.7815, 0.0423, 0.2301], ["Al", 0.1913, 0.6119, 0.872], ["O", 0.7189, 0.1262, 0.0041], ["O", 0.2577, 0.9474, 0.3071], ["O", 0.9499, 0.4196, 0.4655], ["O", 0.456, 0.7347, 0.9693], ["Pr", 0.3284, 0.3418, 0.6407], ["Pr", 0.4057, 0.5817, 0.1866], ["O", 0.6278, 0.9059, 0.0911], ["Pr", 0.3194, 0.8604, 0.8775], ["O", 0.3113, 0.6435, 0.7867]]}, "run_times": ["r²SCAN and HSE06 on the channel's crystal in our DFT code (8 atoms): 55 s on 16 vCPUs (Intel Xeon).", "melt, quench and vibrations of the glass with PET-MAD, 6 runs (100 atoms): 1,704 to 2,248 s each on 4 vCPUs (AMD EPYC).", "r²SCAN relaxation of the glass in our DFT code, 6 runs (100 atoms): 174 to 504 s each on 16 vCPUs (AMD EPYC).", "levels of the glass in our DFT code, once with HSE06 and twice with dielectric-dependent PBE0, 6 runs (100 atoms): 369 to 970 s each on 16 vCPUs (AMD EPYC, Intel Xeon).", "melt and quench of the insulator on the channel with PET-MAD, 10 runs (229 atoms): 411 to 1,813 s each on 16 vCPUs (AMD EPYC, Intel Xeon).", "r²SCAN relaxation of the stack in our DFT code, 10 runs (229 atoms): 398 to 864 s each on 16 vCPUs (AMD EPYC, Intel Xeon)."]}